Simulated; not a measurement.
{"formula": "YbPtAl", "space_group": "Pnma", "property": "relaxed structure and formation energy", "method": {"name": "r²SCAN", "program": "our DFT code", "known_error": "On alloys and other crystals with few anions or none in our tests, it missed measured formation enthalpies by 0.05 eV per atom and volumes by 1.5% on average."}, "notes": ["A learned potential took the relaxation's first steps, and DFT finished it. No distortion of lower symmetry was looked for, except any that an order of spins or orbitals brings, so the crystal may be unstable against one.", "The values with spin–orbit coupling rest on a further run, with no atom moved. All the others leave it out. In our tests on six compounds, our DFT code and VASP differed by 0.01 eV per atom on average in the coupling's effect on the formation energy.", "The hull is built from a list of measured and predicted phases of these elements, in the same method. Most of those were relaxed by a learned potential and then loosely by DFT, which in a few left the potential's cell as it was.", "In our tests the cohesive energies of 22 transition metals missed by 0.4 eV per atom on average, and a compound carries its elements' errors in proportion.", "The states at the Fermi level are averaged over about 0.1 eV.", "The formation energy is relative to fcc Yb, fcc Pt and fcc Al.", "r²SCAN binds trivalent Yb too weakly, by about 0.6 eV for each Yb atom beyond its usual error, and divalent YbCl₂ by 0.4, in our tests against measurement. It also puts Yb's filled 4f levels too high, which narrows the gap of a compound of divalent Yb or closes it."], "caution": "Some of these results are doubtful; see the notes after them.", "structure": {"cell": {"a": 6.96, "b": 4.273, "c": 7.803}, "sites": [["Yb", "4c", 0.0279, 0.25, 0.1776], ["Pt", "4c", 0.2781, 0.25, 0.8795], ["Al", "4c", 0.1419, 0.25, 0.5627]], "relaxed_in": "r²SCAN", "before_relaxation": {"source": "a calculated one from the Materials Project", "space_group": "Pnma", "cell": {"a": 7.167, "b": 4.211, "c": 7.869}, "sites": [["Yb", "4c", 0.0282, 0.25, 0.1734], ["Pt", "4c", 0.2816, 0.25, 0.877], ["Al", "4c", 0.1387, 0.25, 0.5621]]}}, "values": {"formation_energy_eV_per_atom": -1.162, "energy_above_hull_meV_per_atom": 0, "cohesive_energy_eV_per_atom": 4.93, "band_gap_eV": 0.0, "states_at_fermi_level_per_eV_per_atom": 0.93, "unenhanced_sommerfeld_coefficient_mJ_per_K2_per_mol_of_atoms": 2.18, "density_g_per_cm3": 11.31, "volume_Å3_per_atom": 19.34, "magnetic_order": "none", "formation_energy_with_spin_orbit_eV_per_atom": -1.177, "band_gap_with_spin_orbit_eV": 0.0, "states_at_fermi_level_with_spin_orbit_per_eV_per_atom": 1.82, "dimensions_of_bonding": 3, "is_polar": false, "nearest_neighbours_Å": {"Pt–Al": 2.57, "Yb–Pt": 2.91}, "neighbours": {"Yb": "5 Pt (1 at 2.91, 2 at 2.98 and 2 at 3.05 Å), 6 Al at 3.11 to 3.28 Å and 2 Yb at 3.52 Å", "Pt": "4 Al (1 at 2.57, 2 at 2.63 and 1 at 2.65 Å) and 5 Yb (1 at 2.91, 2 at 2.98 and 2 at 3.05 Å)", "Al": "4 Pt (1 at 2.57, 2 at 2.63 and 1 at 2.65 Å), 2 Al at 3.07 Å and 6 Yb at 3.11 to 3.28 Å [distorted cuboctahedron]"}, "lowest_mixture_of_other_formulas": [{"formula": "Yb2Pt2Al", "space_group": "C2/c", "share_of_atoms": 0.556, "formation_energy_eV_per_atom": -1.195, "structure_is_by_analogy": true}, {"formula": "YbPtAl2", "space_group": "Cmcm", "share_of_atoms": 0.444, "formation_energy_eV_per_atom": -0.993, "structure_is_by_analogy": true}], "energy_above_that_mixture_meV_per_atom": -57}, "measured": ["The measured magnetic order is antiferromagnetic, with a modulated magnetic structure, at low temperature (quoted by Gupta and Suresh, arXiv:1408.3238, 2014).", "The measured Néel temperature is 5.9 K (quoted by Gupta and Suresh, arXiv:1408.3238, 2014).", "A real order can be non-collinear, or repeat over a longer distance than any of the few arrangements that are calculated."], "notes_on_the_results": {"notes": ["Learned potentials relaxed some other structures of this formula and put them higher, and DFT didn't calculate them, so one may still be lower. The nearest is in space group P-62m, and is estimated to lie about 45 meV per atom higher.", "The relaxed crystal is itself among the listed phases, one from the Materials Project, and the Materials Project or the COD lists a sample in its space group.", "No lower state came from starting with parallel or opposed spins.", "Spin–orbit coupling's change in the states at the Fermi level is so large that it may come from a sharp peak in the density of states, and is then unreliable."]}, "run_times": {"relaxation_and_ground_state": ["Our DFT code, r²SCAN single point, 6 runs (12 atoms): from 19 s (144 k-points, light settings) to 4.7 min (144 k-points, spin-polarised, light settings) on 4 vCPUs (AMD EPYC), summing to 14 min.", "Our DFT code, r²SCAN single point, 5 runs: from 18 s (12 atoms, 400 k-points) to 3.2 min (12 atoms, 144 k-points, spin-polarised, light settings) on 16 vCPUs (AMD EPYC), summing to 7.2 min.", "Our DFT code, r²SCAN relaxation (12 atoms, 160 k-points, 7 steps): 72 s on 16 vCPUs (AMD EPYC).", "Our DFT code, r²SCAN single point with band energies (12 atoms, 224 k-points, bands at 184 k-points): 24 s on 16 vCPUs (AMD EPYC).", "Our DFT code, r²SCAN single point with density of states (12 atoms, 108 k-points, 864-point k-mesh for the density of states): 23 s on 16 vCPUs (AMD EPYC).", "Our DFT code, r²SCAN+SOC single point with density of states (12 atoms, 108 k-points, 864-point k-mesh for the density of states): 3.9 min on 16 vCPUs (AMD EPYC).", "Together these used 4.5 vCPU-hours."]}}